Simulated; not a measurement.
{"formula": "Sc7V9O24", "space_group": "P1", "property": "surface energy and band edges", "of": {"face": "(0 1 0)", "terminations": ["O, with VO at 0.12 Å beneath it as cut", "Sc, with V2O5 at 0.22 Å beneath it as cut"]}, "method": {"name": "r²SCAN+U (U = 1 eV on V) on a slab, with HSE06 for the band edges that are marked so", "program": "dft", "known_error": "Magnets with a gap are untested, and on ten faces of other crystals ionisation energies were on average 0.8 eV too low in r²SCAN and 0.4 eV off in HSE06, and up to 1.7 and 1.1 too low. No slab in those tests had a U."}, "notes": ["The slab was started in the crystal's magnetic order, and no other was tried at the face.", "The moments are sizes, for each element's outermost atoms, however deep those lie. Each is within a sphere whose radius is about 0.4 of its atom's shortest bond, so a change in that bond at the face changes the value by that alone.", "The cut breaks 12.3 V–O (2.00 to 2.12 Å) and 6.2 Sc–O (2.04 to 2.16 Å) bonds per nm², for the two new faces together.", "The slab's two sides differ, so its energy and stress are their means, and any pair of numbers is in the order of the terminations.", "The slab is bare and stoichiometric. A learned potential (PET-OMat) chose its cut and starting positions, from which r²SCAN+U relaxed it, with its middle held. A reconstruction may have been missed.", "The remaining notes are on the crystal's structure and ground state.", "In our tests on oxides, the gap in r²SCAN with a U missed measured ones by 0.5 eV on average, and was about as often too wide as too narrow.", "r²SCAN+U can choose the wrong magnetic order, or give one to a crystal that really has none."], "caution": "Some of these results are doubtful; see the notes after them.", "values": {"mean_surface_energy_J_per_m2": 1.42, "ionisation_energy_eV": [4.02, 3.7], "electron_affinity_eV": [2.98, 2.65], "ionisation_energy_hse06_eV": [4.83, 4.51], "electron_affinity_hse06_eV": [2.3, 1.98], "mean_tensile_surface_stress_averaged_over_directions_N_per_m": 0.7, "outer_atoms_move_out_from_slab_middle_A": [{"O": -0.03}, {"Sc": -0.19}], "moment_within_spheres_of_topmost_atoms_μB": [{"V": 1.4}, {"V": 1.46}], "their_moment_within_spheres_in_the_crystal_μB": [{"V": 1.53}, {"V": 1.54}]}, "structure": {"cell": {"a": 8.275, "b": 8.294, "c": 8.337, "alpha": 109.56, "beta": 109.8, "gamma": 108.78}, "sites": [["Sc", "1a", 0, 0, 0], ["Sc", "1a", 0.0405, 0.2144, 0.7518], ["Sc", "1a", 0.2498, 0.4637, 0.2855], ["Sc", "1a", 0.4938, 0.9976, 0.4994], ["Sc", "1a", 0.5287, 0.7836, 0.8189], ["Sc", "1a", 0.7466, 0.9583, 0.2851], ["Sc", "1a", 0.8196, 0.533, 0.7856], ["V", "1a", 0.0342, 0.7137, 0.2557], ["V", "1a", 0.0669, 0.4973, 0.5665], ["V", "1a", 0.2821, 0.7479, 0.0345], ["V", "1a", 0.286, 0.2492, 0.5353], ["V", "1a", 0.3151, 0.0295, 0.7827], ["V", "1a", 0.5314, 0.2784, 0.3124], ["V", "1a", 0.5671, 0.4929, 0.0681], ["V", "1a", 0.7802, 0.2508, 0.0401], ["V", "1a", 0.7881, 0.7426, 0.5316], ["O", "1a", 0.0099, 0.2604, -0.0016], ["O", "1a", 0.0136, 0.4954, 0.3151], ["O", "1a", 0.0157, 0.2185, 0.4906], ["O", "1a", 0.064, 0.9766, 0.7762], ["O", "1a", 0.0581, 0.4851, 0.8125], ["O", "1a", 0.0618, 0.7933, 0.0564], ["O", "1a", 0.2301, 0.9808, 0.5028], ["O", "1a", 0.2586, 0.2031, 0.2612], ["O", "1a", 0.2629, 0.7759, 0.787], ["O", "1a", 0.292, 0.7134, 0.2711], ["O", "1a", 0.3293, 0.5119, 0.5714], ["O", "1a", 0.3299, 0.2937, 0.8127], ["O", "1a", 0.5035, 0.6965, 0.0257], ["O", "1a", 0.5145, 0.0184, 0.2575], ["O", "1a", 0.5168, 0.5177, 0.2905], ["O", "1a", 0.5547, 0.0158, 0.7649], ["O", "1a", 0.5498, 0.287, 0.5774], ["O", "1a", 0.5456, 0.2291, 0.0674], ["O", "1a", 0.7396, 0.7394, 0.7533], ["O", "1a", 0.7491, 0.9756, 0.5454], ["O", "1a", 0.7744, 0.4727, -0.0041], ["O", "1a", 0.7922, 0.0247, 0.082], ["O", "1a", 0.8149, 0.505, 0.5158], ["O", "1a", 0.8297, 0.7479, 0.3082]], "relaxed_in": "r²SCAN+U (U = 1 eV on V)", "starting_structure": "a calculated one from the Materials Project", "slab": {"atoms": 120, "thickness_A": 20.4, "surface_cell": {"a": 8.27, "b": 8.34, "gamma": 70.2}}}, "ground_state": {"method": "r²SCAN+U", "program": "dft", "energy_above_hull_meV_per_atom": 13, "magnetic_order": "ferromagnetic", "kind_of_order_is_decided_in_this_method": false}, "notes_on_the_results": {"notes": ["In HSE06 the crystal and the slab may have their open shells in different states, so its band edges are less sure.", "In the slab's middle, the orbitals that have a U started from the crystal's own filling. Near its faces they went on from a thinner slab's, which had started from that too. The free atoms were slightly shaken. Some or all of the outer V ions ended in another filling than the crystal's. The outer ions' other fillings weren't searched, and one may lie lower.", "Another cut of this face, which the learned potential puts about as low or lower, wasn't calculated to the end or failed a check.", "The remaining notes are on the crystal's structure and ground state.", "The magnetic order is undecided, since the lowest states are too close to rank with confidence.", "The gap depends on the order: in r²SCAN+U and on the same k-points, another state, with opposed spins and no net moment, has a gap that is 0.09 eV wider."]}, "run_times": {"this_property": ["The learned potential PET-OMat, first guess at the structure, which DFT may not use (40 atoms): 9 s on 4 vCPUs (AMD EPYC).", "The learned potential PET-OMat, screening and relaxations of candidate slabs, 5 runs: from 63 s (at most 96 atoms, 1 face) to 8.2 min (at most 200 atoms, 10 faces) on 16 vCPUs, summing to 15 min.", "r²SCAN+U single point, 23 runs (spin-polarised): from 38 s (80 atoms, 4 k-points, cell with vacuum) to 27 min (120 atoms, 9 k-points, cell with vacuum) on 16 vCPUs, summing to 2.5 h.", "r²SCAN+U single point, 3 runs (spin-polarised, cell with vacuum): from 31 min (240 atoms, 9 k-points) to 2.9 h (240 atoms, 20 k-points) on 32 vCPUs (Intel Xeon), summing to 4.1 h.", "r²SCAN+U relaxation in a fixed cell, 10 runs (spin-polarised): from 2.3 min (40 atoms, 36 k-points, 5 steps) to 27 min (160 atoms, 4 k-points, cell with vacuum, 7 steps) on 16 vCPUs, summing to 81 min.", "r²SCAN+U relaxation in a fixed cell (240 atoms, 4 k-points, spin-polarised, cell with vacuum, 11 steps): 32 min on 32 vCPUs (Intel Xeon).", "r²SCAN+U single point with band energies (240 atoms, 9 k-points, bands at 14 k-points, spin-polarised, cell with vacuum): 33 min on 32 vCPUs (Intel Xeon).", "r²SCAN+U single point with band energies, 3 runs (spin-polarised): from 57 s (40 atoms, 3×3×3 k-mesh, bands at 1 k-point) to 24 min (120 atoms, 16 k-points, bands at 20 k-points, cell with vacuum) on 16 vCPUs (Intel Xeon), summing to 37 min.", "HSE06 single point with band energies (40 atoms, 3×3×3 k-mesh, bands at 3 k-points, spin-polarised): 5.0 min on 32 vCPUs (AMD EPYC).", "HSE06 single point, with its SCF unconverged, 2 runs (80 atoms, 4 k-points, spin-polarised, cell with vacuum): 18 to 21 min each on 32 vCPUs (Intel Xeon).", "HSE06 single point, 2 runs (80 atoms, 4 k-points, spin-polarised, cell with vacuum): 3.2 to 4.6 h each on 32 vCPUs (Intel Xeon).", "Together these used 515 vCPU-hours.", "These runs were for 7 cuts of its faces together."]}}